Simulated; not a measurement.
{"formula": "NaZnVCl6", "space_group": "P-31c", "property": "effective masses", "method": {"name": "r²SCAN+U without spin–orbit coupling or phonons, as the bare bands' conductivity masses, averaged over each edge's carriers at 300 K", "program": "The DFT code and BoltzTraP2 26.3.1"}, "notes": ["A carrier's mass is the harmonic mean over directions.", "The distance to the next band is the least at one k-point, among the states within 0.1 eV of the edge.", "The masses are averaged over magnetic domains.", "Spin–orbit coupling splits a degenerate valence top, and can make the holes' density-of-states mass lighter.", "The moments are held in their order, which a real crystal may have lost at 300 K. Another order, even of nearly the same energy, can halve or double a heavy mass.", "Values are capped at 50 mₑ. A heavier mass is only rough, and the interpolation's noise can make it far too light.", "These masses can depend strongly on the U, and with the same U two codes differed by a quarter in one of our tests. Real carriers in such a crystal may hop as small polarons, which are left out.", "The remaining notes are on the crystal's structure and ground state.", "In our tests on five chlorides and bromides, the gap in r²SCAN with a U was up to 1.5 eV too narrow.", "r²SCAN+U can choose the wrong magnetic order, or give one to a crystal that really has none."], "caution": "Some of these results are doubtful; see the notes after them.", "structure": {"cell": {"a": 6.261, "c": 12.196}, "sites": [["Na", "2b", 0, 0, 0], ["Zn", "2c", "1/3", "2/3", 0.25], ["V", "2d", "2/3", "1/3", 0.25], ["Cl", "12i", 0.0076, 0.3623, 0.6387]], "relaxed_in": "r²SCAN+U (U = 1 eV on V)", "starting_structure": "a calculated one from the Alexandria database"}, "values": {"electron_mass_mₑ": 11, "electron_masses_by_direction_mₑ": {"in the ab plane": 8.9, "along c": 20}, "electron_density_of_states_mass_mₑ": 7.1, "effective_density_of_conduction_states_at_300_K_per_cm3": 4.8e+20, "distance_to_the_next_conduction_band_of_its_spin_eV": 0.0, "hole_mass_mₑ": 12, "hole_masses_by_direction_mₑ": {"in the ab plane": 8.3, "along c": "over 50"}, "hole_density_of_states_mass_mₑ": 15, "effective_density_of_valence_states_at_300_K_per_cm3": 1.5e+21, "distance_to_the_next_valence_band_of_its_spin_eV": 0.0}, "ground_state": {"method": "r²SCAN+U", "program": "dft", "energy_above_hull_meV_per_atom": 22, "magnetic_order": "antiferromagnetic", "kind_of_order_is_decided_in_this_method": false}, "notes_on_the_results": {"notes": ["Holes: 8.31 mₑ in the ab plane and 110 along c, with a harmonic mean of 12.0. Their density-of-states mass, with all bands and valleys, is 15.4 mₑ. Two bands of one spin meet at the edge, to within 5 meV.", "The gap of these bands, 1.52 eV, is well under HSE06's, 2.83, but HSE06 can overstate the gaps of such compounds, so either may be the nearer.", "The magnetic cell is twice as large as the crystal's primitive cell. That folds the bands, so the next band can be the same one, brought from another wavevector.", "The remaining notes are on the crystal's structure and ground state.", "The magnetic order is undecided, since the lowest states are too close to rank with confidence.", "The gap depends on the order: in r²SCAN+U and on the same k-points, another state, with a net moment of 2.0 μB per formula unit, has a gap that is 0.21 eV narrower."], "on_the_method": {"known_error": "We have no test on magnets or on bands as narrow as its electrons' and holes', whose masses depend strongly on the functional and the U, and whose real carriers often hop as small polarons."}}, "run_times": {"this_property": ["r²SCAN+U single point with band energies, 8 runs (36 atoms, 54 k-points, spin-polarised): from 15 s (bands at 1 k-point) to 4.9 min (bands at 151 k-points) on 16 vCPUs, summing to 24 min.", "BoltzTraP2, band interpolation and Boltzmann transport (36 atoms, 12 bands, 321 irreducible k-points): 3 s on 4 vCPUs (AMD EPYC).", "Together these used 6.5 vCPU-hours."]}}